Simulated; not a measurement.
{"formula": "BaTiN2", "space_group": "P4/nmm", "property": "band gap under pressure", "method": {"name": "r²SCAN, from cells of slightly less and more volume with the shape and atoms relaxed, at 0 K", "program": "dft", "known_error": "In our tests of r²SCAN on nine mostly stiff crystals without moments, the gap's dE/d ln V was on average 1.0 eV from the measured one and its dE/dP 7 meV per GPa, though a soft crystal's error per GPa can be many times that."}, "caution": "Some of these results are doubtful; see the notes after them.", "values": {"gap_slope_with_pressure_meV_per_GPa": null, "gap_slope_with_log_volume_eV": null, "least_direct_gap_slope_with_log_volume_eV": 0.94, "hydrostatic_bulk_modulus_GPa": 105}, "structure": {"origin_choice": 2, "cell": {"a": 3.985, "c": 8.04}, "sites": [["Ba", "2c", 0.25, 0.25, 0.3309], ["Ti", "2c", 0.25, 0.25, 0.9207], ["N", "2a", 0.75, 0.25, 0], ["N", "2c", 0.25, 0.25, 0.6953]], "relaxed_in": "r²SCAN", "starting_structure": "a calculated one, made by putting other elements into a structure from the Materials Project or the Crystallography Open Database and relaxing it with the learned potential PET-OMat"}, "ground_state": {"method": "r²SCAN", "program": "dft", "energy_above_hull_meV_per_atom": 0, "band_gap_eV": 1.0, "magnetic_order": "none"}, "notes_on_the_results": {"notes": ["With 2% less and more volume (steps of 0.02 in ln V), and the shape and atoms relaxed, the pressure changes by +2.24 and −1.94 GPa, which is a bulk modulus of 105 GPa. Each 1% of volume changes a by 0.20% and c by 0.59%.", "The r²SCAN gap changes by −30 meV when squeezed and by +20 meV when stretched. Those make no single slope. The squeezed side alone gives a dE/d ln V of 1.52 eV and the stretched side 1.01, and neither counts as a result.", "The least direct gap changes by −19 meV when squeezed and by +19 meV when stretched, so its dE/d ln V is 0.94 eV and its dE/dP is −9.0 meV per GPa.", "A slope of under 1 eV in the volume is within the method's error, so even its sign is unsure.", "The remaining notes are on the crystal's structure and ground state.", "At its size, the gap in r²SCAN is typically 20 to 40% too narrow, by our tests, and can be under half the real one."]}, "run_times": {"this_property": ["r²SCAN relaxation in a fixed cell, 7 runs (8 atoms, 294 k-points): from 8 s (4 steps) to 22 s (5 steps) on 4 vCPUs (AMD EPYC), summing to 90 s.", "r²SCAN single point with band energies, 3 runs (8 atoms): from 5 s to 6 s (both of those: 64 k-points, bands at 43 k-points) on 4 vCPUs (AMD EPYC), summing to 17 s.", "Together these used 7.1 vCPU-minutes."]}}